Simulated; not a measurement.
{"formula": "SrGa2As2O7", "space_group": "R32", "property": "lattice thermal conductivity", "of": {"temperature_K": 600}, "method": {"name": "the phonons' Boltzmann equation with three-phonon, four-phonon and isotope scattering, and wave-like tunnelling between branches, on forces from r²SCAN", "program": "The DFT code, phono3py 4.13 and FourPhonon 1.3, with our own scripts for the force constants", "known_error": "In our tests near 300 K, some in PBEsol, crystals that were too anharmonic for this method or had imaginary modes came out at 0.3 to 4 times the measured value."}, "notes": ["The crystal is taken as perfectly ordered, and any mixing of its elements on one kind of site, as in a solid solution, would usually lower the conductivity, and greatly if their masses differ widely.", "An element's sites are numbered in the order in which the structure lists them.", "Wavevectors q are in the reciprocal axes of the conventional cell.", "The remaining notes are on the crystal's structure and ground state.", "The gap in r²SCAN is typically 20 to 30% too narrow, by our tests."], "caution": "Some of these results are doubtful; see the notes after them.", "values": {"conductivity_W_per_m_K": null}, "structure": {"cell": {"a": 5.26, "c": 24.33}, "sites": [["Sr", "3a", 0, 0, 0], ["Ga", "6c", 0, 0, 0.4275], ["As", "6c", 0, 0, 0.231], ["O", "3b", 0, 0, 0.5], ["O", "18f", 0.0209, 0.4006, 0.9353]], "relaxed_in": "r²SCAN", "starting_structure": "a calculated one from the Open Quantum Materials Database"}, "ground_state": {"method": "r²SCAN", "program": "dft", "energy_above_hull_meV_per_atom": 10, "magnetic_order": "none"}, "notes_on_the_results": {"notes": ["The conductivity isn't settled, since the calculation gives its phonons a mean width of 41.1% of their frequencies, counting none as over 100%, which is too wide for the method, whose limit is 8%. That width may be the method's error, since the crystal has stiff bonds, with phonons up to 984 cm⁻¹, and where such bonds swing, as in a molecular ion, this method can overstate four-phonon scattering. Without four-phonon scattering, whose calculated rates are unsure once they are so high, the mean width would be 7.0%. The fitted force constants give no imaginary phonon.", "The solution itself came to 0.72 W/(m K), as a mean over directions. That and the figures below may be far off, and count as no values. In our tests, crystals that were too anharmonic mostly came out at 0.4 to 0.9 times their measured conductivities, but CuI at 4 times. The force constants were fitted to the forces in 118 randomly displaced supercells, with Born charges found by perturbation theory with r²SCAN.", "By direction, the solution came to 0.74 W/(m K) in the plane of a and b, and 0.67 along c.", "The heat capacity is 2.36 MJ/(m³ K). In displacements as large as classical thermal motion's, the cubic forces are 23% of the harmonic ones. The strongest bonds set that figure, which says little of a loosely held atom. Over all the modes, most of which carry little heat, the phonons' widths are on average 41.1% of their frequencies, and would be 7.0% without four-phonon scattering. Four-phonon collisions make 52% of the scattering of those that carry the heat.", "Half of the heat is carried by phonons below 279 cm⁻¹, and nine tenths below 717, in a spectrum that reaches 984 and whose widest gap runs from 330 to 532. Half is carried by free paths of over 0.29 nm, in modes that hold 4.7% of the heat capacity. Half is carried by phonons that are faster than 2.0 km/s, and half by those that live longer than 0.17 ps. These medians follow whichever modes still carry the heat, so more scattering can raise them.", "By frequency, in steps of 100 cm⁻¹ from zero, the shares of the heat are 23, 13, 17, 2, 0, 9, 21 and 15%. By branch, counted from the lowest at each wavevector, the first 6 carry 9, 4, 4, 3, 2 and 2%, and the other 30 together 76%.", "These are the 8 modes with the largest shares of the heat on this mesh of 729 wavevectors, each with its number of equivalent wavevectors, its frequency, speed and lifetime, and their joint share: branch 1 at q = (1/9, 0, 0), ×6, 15 cm⁻¹, 2.0 km/s, 1.5 ps, 2.1%; branch 33 at q = (1/9, 0, 1/3), ×6, 718 cm⁻¹, 8.0 km/s, 0.20 ps, 1.9%; branch 3 at q = (0, 0, 1/3), ×2, 22 cm⁻¹, 4.7 km/s, 1.3 ps, 1.8%; branch 33 at q = (0, 1/9, 1/3), ×6, 718 cm⁻¹, 8.1 km/s, 0.18 ps, 1.7%; branch 1 at q = (1/9, 0, 1/3), ×6, 19 cm⁻¹, 2.3 km/s, 0.88 ps, 1.4%; branch 1 at q = (0, 1/9, 1/3), ×6, 24 cm⁻¹, 2.8 km/s, 0.52 ps, 1.2%; branch 33 at q = (1/9, 0, 2/3), ×6, 688 cm⁻¹, 7.5 km/s, 0.14 ps, 1.2%; branch 33 at q = (1/9, 1/9, 2/3), ×12, 712 cm⁻¹, 4.7 km/s, 0.17 ps, 1.1%. The modes nearest Γ also stand for the longer waves that the mesh misses, so their shares, and those of the lowest frequencies, depend on the mesh. The four-phonon rates are sampled at random, so the lifetime and share of a mode that is scattered mostly that way can be far off.", "It would be 86% higher without four-phonon scattering, the same with one isotope of each element, and the same by relaxation times. Tunnelling between modes gives 85% of it, or 0.61 W/(m K), which is left out of the shares of the heat above. In grains of 100 nm, whose walls scatter every phonon, it is 0.72 W/(m K), or 100% as much. That includes 0.61 W/(m K) of tunnelling, which was calculated again with the walls' scattering added to the modes' widths. Of the heat in those grains, tunnelling aside, half is carried below 280 cm⁻¹ and nine tenths below 717, and the lowest three branches carry 16%. With tunnelling, the conductivity within such a grain is 0.74 W/(m K) along a, 0.74 along b and 0.67 along c. Tunnelling isn't calculated again for the mean values without four-phonon scattering and with one isotope of each element, but is held at 0.61 W/(m K).", "By the fitted force constants, the lowest optical mode at Γ is 45 cm⁻¹, moving the atoms mostly perpendicular to c, with 46% of its kinetic energy on O (33% on O2 and 13% on O1), 29% on As and 25% on Ga; and the lowest mode of the waves that double the cell, at q = (0, 0, 3/2), is 25 cm⁻¹, moving the atoms mostly perpendicular to c, with 40% of its kinetic energy on As, 24% on O (23% on O2), 22% on Ga and 13% on Sr. Under 40 cm⁻¹ the fit can be off by tens of cm⁻¹, and can hide a weak instability. A mode can be low because its atoms are heavy, so these shares needn't show which atom is held most loosely.", "At 600 K its phonons are strongly damped. Heat then also shifts their frequencies, which is left out, and can change the value by a third or more. The widths and the four-phonon share may be too high, and the conductivity too low, since the crystal has stiff bonds, with phonons up to 984 cm⁻¹, and where such bonds swing, as in a molecular ion, this method can overstate four-phonon scattering.", "A separate calculation of its harmonic spectrum, by frozen waves, found no imaginary mode at its own wavevectors."]}, "run_times": {"this_property": ["Drawing of randomly displaced supercells: 1 s on 4 vCPUs (Intel Xeon).", "r²SCAN single point, 62 runs: from 11 s (60 atoms, 4 k-points) to 54 s (36 atoms, 2×2×2 k-mesh) on 4 vCPUs, summing to 19 min.", "r²SCAN single point, 60 runs: from 6 s (48 atoms, 2×2×2 k-mesh) to 24 s (60 atoms, 6 k-points) on 16 vCPUs, summing to 11 min.", "r²SCAN DFPT permittivity and Born charges with their ground state (12 atoms, 49 k-points, further k-points of its own for the field's response): 23 s on 4 vCPUs (Intel Xeon 6975P-C).", "phono3py and FourPhonon, phonon Boltzmann transport with three-phonon scattering and randomly sampled four-phonon processes, after a fit of force constants to given forces (12 atoms, 729 three-phonon q-points): 4.5 min on 16 vCPUs (Intel Xeon).", "Together these used 5.4 vCPU-hours."]}}